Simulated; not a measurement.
{"title": "On bare NiO(100), WCl₆ converts the oxide: one Ni atom leaves with Cl ligands, and the rest of the reagent stays", "sort": "conversion", "process": "A model of a step in thermal atomic layer etching. Materials and reagents are varied systematically, so this pair needn't be a known or workable etch.", "surface": "bare NiO(100). The reacting atom is one of the top Ni atoms, chosen for its low coordination. It starts with 5 O as neighbours.", "notation": "Each energy is that of its equation's right side less the left, so it's negative where energy is released. What isn't in square brackets is a gas.", "series": [{"series": "On oxides, WCl₆ converts the oxide: a metal atom leaves with Cl ligands, and the rest of the reagent stays", "what_changes": "the surface", "here": "bare NiO(100)"}, {"series": "On the (100) face of a rock-salt oxide, WCl₆ converts the oxide: a metal atom leaves with Cl ligands, and the rest of the reagent stays", "what_changes": "the compound", "here": "NiO"}, {"series": "On bare NiO(100), a reagent converts the oxide: one Ni atom leaves with Cl ligands, and the rest of the reagent stays", "what_changes": "the reagent", "here": "WCl₆"}], "method": {"slab": "The slab was cut from the crystal, at r²SCAN+rVV10's lattice, as a stoichiometric and nonpolar one whose ending the learned potential PET-MAD chose. Both its sides were relaxed in r²SCAN+rVV10 before its lowest atoms were held. Its ions start in high spin, in an antiferromagnetic order. The searches for lower electronic states keep that order, and no Hubbard U is used. For this record DFT relaxed all but the 64 held atoms of the slab's 160 (Ni₈₀O₈₀), in a periodic cell of 11.75 by 12.08 Å at 76° (1.38 nm²) that is 27.5 Å high.", "dft": "Plane-wave PAW DFT in our DFT code, with a cutoff of 570 eV (around which the plane waves fade out), the Γ point alone, Gaussian smearing of 0.02 eV and a dipole correction. Each gas is one molecule in a box, at the same cutoff. Structures were converged on r²SCAN+rVV10's own forces, to 0.03 eV/Å unless a doubt says otherwise, by our optimiser, in which a learned potential only chooses the next point. Each energy is then a single point with a search for lower electronic states, magnetic ones included. The values in HSE06-D3(BJ), rev-vdW-DF2, RPBE and ωB97M-V are such single points on r²SCAN+rVV10's structures, and not those methods' own minima or saddles. RPBE has no dispersion term, so can put a state that dispersion binds, as it does a large adsorbed molecule, far too high.", "search": "Each changed surface was searched with the potential PET-MAD-S 1.6, learned from r²SCAN without spin, with D3(BJ) added, in 432 relaxations from random starts, short hot dynamics, ligands placed anew and hops of anions. That potential was shown Mg in place of Ni. The lowest forms were then annealed and ranked again by a second learned potential, for further starts. Only forms in which every ligand is whole and bonded to some metal atom or the new centre, and no other metal atom has moved by over 1.6 Å, were counted. Those counts include a deeper search, from new starts and with more moves of anions, for the surface with 1 W in place of its Ni atom, and 4 Cl adsorbed. Molecules' shapes and spins were searched with the learned potential OrbMol-v2. DFT relaxed the lowest one or few of each, and its own lowest is given. A lower form may exist."}, "known_errors": ["This sort of step hasn't been checked against measurements on surfaces.", "A search with twice the effort and another seed led DFT to a form of one of the changed surfaces over 0.1 eV lower in 11 of 46 repeated cases (by up to 1.33 eV). Those repeats were made without any deeper search. On halides, slabs with 1.5 to 2.1 times the atoms changed 12 cases' energies by 0.076 eV on average (2.1% of their mean size), and by at most 0.22. VASP, on the same structures and where it found the same total moments, changed 26 cases' energies by 0.035 eV on average (1.3% of their mean size), and by at most 0.18. A finer k-mesh changed 24 cases' energies by 0.007 eV on average (0.2% of their mean size), and by at most 0.08.", "With two or more ligands on the atom, one search alone can miss a far lower form. ", "Molecules and crystals passed our check of the changes between like cases, against measured or tabulated enthalpies, which include the vibrations that these energies lack. r²SCAN+rVV10's mean errors, with their shares of the enthalpies' mean size, were 0.17 eV (5%) for 19 sublimations of halides, 0.10 eV (9%) for 13 gaseous dimers and adducts, 0.31 eV (33%) for 9 gas reactions that each exchange two to four F for Cl (half of it from InF₃ alone) and 0.33 eV (35%) for 4 reactions that form gaseous acetylacetonates. In the first two groups its values mostly lie above the enthalpies. On r²SCAN+rVV10's structures the four shares were 4, 8, 50 and 52% in HSE06-D3(BJ); 11, 10, 39 and 46% in rev-vdW-DF2; 43, 42, 41 and 53% in RPBE; 4, 5, 35 and 24% in ωB97M-V.", "Energies are electronic ones, extrapolated to no smearing, with no zero-point, thermal or entropy terms and no spin–orbit coupling. They hold for this slab and coverage, and the slab's size wasn't varied for this case.", "These are differences between minima. No barrier was calculated, nor any decomposition of the ligands, and each gas is the one written molecule, though some would condense or form larger ones.", "A conversion counts from the free reagent and the bare surface, so it includes the binding of all that stays. The merely adsorbed reagent may lie far lower, so a negative value doesn't show that the oxide is etched."], "values": [{"quantity": "energy of the conversion", "definition": "[the starting surface] + WCl₆ → [the surface with 1 W in place of its Ni atom, and 4 Cl adsorbed] + NiCl₂", "eV": {"r²SCAN+rVV10": -2.39, "HSE06-D3(BJ)": -2.64, "rev-vdW-DF2": -2.74, "RPBE": -1.98, "ωB97M-V": -2.61}, "agreement": "The 4 methods with dispersion agree on the sign, and span 0.35 eV, or 15% of r²SCAN+rVV10's value. RPBE, without dispersion, has the same sign as r²SCAN+rVV10."}], "notes": ["For the surface with 1 W in place of its Ni atom, and 4 Cl adsorbed, a form whose total moment is 2 μB larger lies only 0.05 eV higher in r²SCAN+rVV10. The other methods didn't calculate it.", "HSE06-D3(BJ)'s values are less sure, since the program warned of the starting surface and the surface with 1 W in place of its Ni atom, and 4 Cl adsorbed (dispersion reference change).", "D3's coefficients for Ni switch near these structures, by a step of about 0.08 eV for each such atom, so HSE06-D3(BJ)'s values, and any that build on them, are less sure."], "states": {"about": "All of these are r²SCAN+rVV10's, unless a key names another method. An atom's number is its place in the cell, and a bonded neighbour is any atom within about 1.3 times the sum of the covalent radii. Atoms' moments are Hirshfeld's. A slab's gap and edges are those of the whole thin slab at its k-points, surface states and underside included, so they aren't the material's own. Where a molecule has no bound empty level, its LUMO is a state of its box. The dipole is the whole cell's, and is positive where its positive end is on top. Numbers differ from state to state. Positions are those of the reacting atom, its ligands and their bonded neighbours, or of the atoms around a vacancy, with the vacuum along +z.", "each": [{"state": "the starting surface", "formula": "Ni₈₀O₈₀", "bonded_neighbours_Å": {"Ni76": "O123 2.05, O131 2.07, O142 2.07, O139 2.08, O138 2.08"}, "bonds_that_tie_it_to_the_surface_Å": {"Ni76": [2.05, 2.07, 2.07, 2.08, 2.08]}, "bader_charges_e": {"Ni76": 1.24}, "moments_muB": {"cell": 0.0, "Ni76": -1.6, "sizes on the other Ni": "1.55 to 1.60"}, "gap_eV": {"r²SCAN+rVV10": 1.92, "HSE06-D3(BJ)": 3.71}, "band_edges_from_the_vacuum_eV": {"r²SCAN+rVV10": {"highest_filled": -4.81, "lowest_empty": -2.89}, "HSE06-D3(BJ)": {"highest_filled": -5.58, "lowest_empty": -1.87}}, "dipole_e_Å": 0.0, "positions_Å": "Ni76 4.41 7.27 14.25; O123 4.41 7.30 12.20; O131 2.94 5.81 14.26; O138 2.94 8.74 14.26; O139 5.88 8.74 14.26; O142 5.88 5.81 14.26"}, {"state": "WCl₆", "formula": "WCl₆", "bonded_neighbours_Å": {"W1": "Cl2 2.29, Cl6 2.29, Cl4 2.29, Cl7 2.29, Cl5 2.29, Cl3 2.29"}, "bader_charges_e": {"W1": 2.55, "Cl7": -0.42}}, {"state": "the surface with 1 W in place of its Ni atom, and 4 Cl adsorbed", "formula": "Ni₇₉WO₈₀Cl₄", "other_starts_relaxed_by_dft_lie_higher_by_eV": [0.05, 0.07, 0.08, 0.08], "bonded_neighbours_Å": {"W160": "O141 1.84, O130 1.85, O138 1.92, O137 2.05, O122 2.17, Cl164 2.25"}, "bonds_that_tie_it_to_the_surface_Å": {"W160": [1.84, 1.85, 1.92, 2.05, 2.17]}, "ligands'_bonds_to_metal_atoms_Å": ["Cl: Cl161–Ni72 2.40, Cl161–Ni77 2.46", "Cl: Cl162–Ni53 2.35, Cl162–Ni54 2.32", "Cl: Cl163–Ni50 2.34, Cl163–Ni54 2.26", "Cl: Cl164–W160 2.25"], "bader_charges_e": {"W160": 2.94, "Cl161": -0.62, "Cl162": -0.6, "Cl163": -0.58, "Cl164": -0.46, "sum over the ligands": -2.26}, "moments_muB": {"cell": 2.0, "W160": 0.03, "sizes on the other Ni": "1.54 to 1.61"}, "gap_eV": {"r²SCAN+rVV10": 1.26, "HSE06-D3(BJ)": 2.45}, "band_edges_from_the_vacuum_eV": {"r²SCAN+rVV10": {"highest_filled": -6.17, "lowest_empty": -4.91}, "HSE06-D3(BJ)": {"highest_filled": -7.08, "lowest_empty": -4.63}}, "dipole_e_Å": -1.1, "positions_Å": "Ni50 4.42 1.27 14.33; Ni53 1.49 4.28 14.38; Ni54 4.22 3.48 15.45; Ni72 7.43 10.17 14.40; Ni77 7.50 7.44 14.44; O122 4.40 7.28 12.33; O130 3.02 6.04 14.19; O137 3.00 8.69 14.26; O138 5.62 8.69 14.17; O141 5.83 6.05 14.38; W160 4.41 7.22 14.50; Cl161 7.41 8.89 16.42; Cl162 2.38 4.37 16.55; Cl163 4.53 1.59 16.65; Cl164 4.27 7.36 16.74"}, {"state": "NiCl₂", "formula": "NiCl₂", "bonded_neighbours_Å": {"Ni1": "Cl3 2.04, Cl2 2.04"}, "bader_charges_e": {"Ni1": 0.99, "Cl2": -0.49, "Cl3": -0.49}, "moments_muB": {"molecule": 2.0, "Ni1": 1.55, "Cl2": 0.22, "Cl3": 0.22}, "homo_lumo_gap_eV": {"r²SCAN+rVV10": 2.19, "HSE06-D3(BJ)": 4.02}, "positions_Å": "Ni1 8.01 8.00 8.50; Cl2 8.16 7.54 6.52; Cl3 7.86 8.46 10.48"}]}, "run_times": ["r²SCAN+rVV10 relaxation in our DFT code, with the learned potential PET-MAD choosing the steps, 6 runs (160 to 164 atoms): 346 to 2,542 s each on 16 vCPUs (AMD EPYC, Intel Xeon).", "r²SCAN+rVV10 single point in our DFT code, with a search for lower electronic states, 6 runs (160 to 164 atoms): 182 to 2,372 s each on 16 vCPUs (AMD EPYC, Intel Xeon).", "search for low forms with the learned potential PET-MAD and D3(BJ), 4 runs (161 to 164 atoms): 1,485 to 3,890 s each on 16 vCPUs (AMD EPYC, Intel Xeon).", "search for low forms with the learned potential PET-MAD and D3(BJ) (160 atoms): 2,071 s on 32 vCPUs (AMD EPYC).", "rev-vdW-DF2 single point in our DFT code, with a search for lower electronic states, 2 runs (160 to 164 atoms): 80 to 269 s each on 16 vCPUs (AMD EPYC, Intel Xeon).", "RPBE single point in our DFT code, with a search for lower electronic states, 2 runs (160 to 164 atoms): 66 to 166 s each on 16 vCPUs (AMD EPYC).", "HSE06-D3(BJ) single point in our DFT code, with a search for lower electronic states (160 atoms): 31 s on one H200.", "ωB97M-V single point in our DFT code, with a search for lower electronic states (160 atoms): 80 s on one H200.", "search for a molecule's low forms with the learned potential OrbMol-v2, 2 runs (3 to 7 atoms): 17 s each on 8 vCPUs (AMD EPYC, Intel Xeon).", "r²SCAN+rVV10 relaxation of a molecule in our DFT code, with the learned potential OrbMol-v2 choosing the steps, 2 runs (3 to 7 atoms): 18 to 90 s each on 16 vCPUs (AMD EPYC).", "r²SCAN+rVV10 single point of a molecule in our DFT code, with a search for lower electronic states, 2 runs (3 to 7 atoms): 52 to 88 s each on 8 vCPUs (AMD EPYC).", "rev-vdW-DF2 single point of a molecule in our DFT code, with a search for lower electronic states, 2 runs (3 to 7 atoms): 26 to 54 s each on 8 vCPUs (AMD EPYC).", "RPBE single point of a molecule in our DFT code, with a search for lower electronic states, 2 runs (3 to 7 atoms): 12 to 25 s each on 8 vCPUs (AMD EPYC).", "HSE06-D3(BJ) single point of a molecule in our DFT code, with a search for lower electronic states, 2 runs (3 to 7 atoms): 8 to 13 s each on one H200.", "ωB97M-V single point of a molecule in our DFT code, with a search for lower electronic states, 2 runs (3 to 7 atoms): 18 to 22 s each on one H200.", "anneals by molecular dynamics, and relaxations with a learned potential, and not DFT (164 atoms): 65 s on one shared H100.", "HSE06-D3(BJ) single point in our DFT code, with a search for lower electronic states (164 atoms): 40 s on one H100.", "ωB97M-V single point in our DFT code, with a search for lower electronic states (164 atoms): 95 s on one H100."]}